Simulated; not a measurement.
{"formula": "Cs5Nb2S4Cl9", "space_group": "Immm", "property": "band gap under pressure", "method": {"name": "r²SCAN+rVV10, from cells of slightly less and more volume with the shape and atoms relaxed, at 0 K", "program": "dft", "known_error": "In our tests of r²SCAN on nine mostly stiff crystals without moments, the gap's dE/d ln V was on average 1.0 eV from the measured one and its dE/dP 7 meV per GPa, though a soft crystal's error per GPa can be many times that."}, "notes": ["The remaining notes are on the crystal's structure and ground state.", "The gap in r²SCAN+rVV10 is typically 20 to 30% too narrow, by our tests."], "structure": {"cell": {"a": 7.167, "b": 10.336, "c": 16.25}, "sites": [["Cs", "2a", 0, 0, 0], ["Cs", "8l", 0, 0.2798, 0.3369], ["Nb", "4j", 0.5, 0, 0.4106], ["S", "8n", 0.2475, 0.4029, 0], ["Cl", "2b", 0, 0.5, 0.5], ["Cl", "8l", 0, 0.254, 0.1295], ["Cl", "8m", 0.2596, 0, 0.2962]], "relaxed_in": "r²SCAN+rVV10", "starting_structure": "a calculated one from the Materials Project"}, "values": {"gap_slope_with_pressure_meV_per_GPa": -89.6, "gap_slope_with_log_volume_eV": 1.65, "least_direct_gap_slope_with_log_volume_eV": 1.65, "hydrostatic_bulk_modulus_GPa": 18.5}, "ground_state": {"method": "r²SCAN+rVV10", "program": "dft", "energy_above_hull_meV_per_atom": 0, "band_gap_eV": 1.88, "magnetic_order": "none"}, "notes_on_the_results": {"notes": ["With 2% less and more volume (steps of 0.02 in ln V), and the shape and atoms relaxed, the pressure changes by +0.39 and −0.35 GPa, which is a bulk modulus of 18.5 GPa. Each 1% of volume changes a by 0.40%, b by 0.34% and c by 0.26%.", "The r²SCAN+rVV10 gap changes by −34 meV when squeezed and by +32 meV when stretched, so dE/d ln V is 1.65 eV and dE/dP is −89.6 meV per GPa.", "The gap stays direct, so the least direct gap has nearly the same slope."]}, "run_times": {"this_property": ["r²SCAN+rVV10 relaxation in a fixed cell, 8 runs (20 atoms, 72 k-points): from 11 s (1 step) to 32 s (5 steps) on 16 vCPUs (AMD EPYC), summing to 2.5 min.", "r²SCAN+rVV10 single point with band energies, 3 runs (20 atoms, 24 k-points, bands at 23 k-points): 10 to 14 s each on 16 vCPUs (AMD EPYC), summing to 37 s.", "Together these used 50 vCPU-minutes."]}}